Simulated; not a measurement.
{"formula": "NiCl2·4H2O", "space_group": "P2_1/c", "property": "relaxed structure and formation energy", "method": {"name": "r²SCAN+U+rVV10 (U = 2.4 eV on Ni)", "program": "dft", "known_error": "On molecular and organic crystals with hydrogen in our tests, none with a Hubbard U, it put 14 formation energies 0.1 eV per atom below their measured enthalpies, and made volumes 5% too small, on average. Its competing phases and elements may have used any of our builds. Put on one zero, their energies agreed within 0.13 meV per atom in nine of ten, but about one magnetic run in fifty ended in another state."}, "notes": ["The hull is built from a list of measured and predicted phases of these elements, in the same method. Most of those were relaxed by a learned potential and then loosely by DFT, which in a few left the potential's cell as it was.", "The energies of the metals with a U, and of O₂, F₂ and Cl₂, each have a shift that is fitted to measured formation enthalpies.", "The formation energy leaves out zero-point energy, which matters with so much hydrogen.", "A label such as O1 counts that element's sites, in the structure's order.", "The formation energy is relative to Ni's fitted energy, O₂'s fitted energy, H₂ molecules and Cl₂'s fitted energy.", "Our list of phases has no other structure of this formula, so none was compared.", "In our tests on oxides of divalent Mn or Ni, the gap in r²SCAN with a U was mostly too narrow, by up to 1.8 eV.", "r²SCAN+U+rVV10 can choose the wrong magnetic order, or give one to a crystal that really has none."], "values": {"formation_energy_eV_per_atom": -1.097, "energy_above_hull_meV_per_atom": 0, "band_gap_eV": 4.47, "gap_is_direct": true, "least_direct_gap_eV": 4.47, "density_g_per_cm3": 2.34, "volume_Å3_per_atom": 9.54, "magnetic_order": "antiferromagnetic", "kind_of_order_is_decided_in_this_method": true, "net_moment_μB_per_formula_unit": 0.0, "dimensions_of_bonding": 0, "is_polar": false, "nearest_neighbours_Å": {"O–H": 0.97, "Ni–O": 2.05, "H–Cl": 2.15}, "neighbours": {"Ni": "4 O (2 at 2.05, 1 at 2.06 and 1 at 2.08 Å) and 2 Cl at 2.39 and 2.41 Å [NiO₄Cl₂ octahedron, angles 83 to 96°]", "O1, O2, O3 and O4": "2 H at 0.97 to 0.98 Å (103 to 110° apart) and 1 Ni at 2.05 to 2.08 Å", "H1, H3, H4 and H7": "1 O at 0.97 to 0.98 Å, facing 1 Cl at 2.15 to 2.20 Å (O–H···Cl 153 to 175°)", "H2 and H6": "1 O at 0.97 Å, facing 1 Cl at 2.28 to 2.37 Å (O–H···Cl 149 to 165°)", "H5 and H8": "1 O at 0.98 Å, facing 1 O at 1.82 to 1.86 Å (O–H···O 173 to 176°)", "Cl1 and Cl2": "2 H at 2.15 to 2.20 Å (bonded to other atoms) and 1 Ni at 2.39 to 2.41 Å"}, "lowest_mixture_of_other_formulas": [{"formula": "NiCl2·6H2O", "space_group": "C2/m", "share_of_atoms": 0.7, "formation_energy_eV_per_atom": -1.099, "structure_is_from": "the Materials Project"}, {"formula": "NiCl2·2H2O", "space_group": "C2/m", "share_of_atoms": 0.3, "formation_energy_eV_per_atom": -1.084, "structure_is_from": "OQMD"}], "energy_above_that_mixture_meV_per_atom": -3}, "measured": ["Measured at 295 K: a = 6.006 Å, b = 9.338 Å, c = 11.525 Å and β = 110.38° (Ptasiewicz-Bak et al., Acta Crystallographica B, 1999; COD 2105636). The relaxed volume is 5.5% smaller. In the measured cell, the relaxed fractional coordinates put every atom but H within 0.10 Å of its measured place, and every H within 0.16 Å. A measured place of H is often rough, above all where it was found with X-rays, which hardly see H and put it too near the atom that it is bonded to.", "Measured: density 2.217 g/cm³ (monoclinic, 295 K, flotation).", "Measured: formation enthalpy -364.7 kcal/mol for NiCl2(H2O)4 (single crystal, 298 K).", "Measured: formation enthalpy -362.5 kcal/mol for NiCl2(H2O)4 (298.15 K).", "Measured: volume 10.10 Å³/atom (295 K, diffraction)."], "structure": {"cell": {"a": 5.888, "b": 9.086, "c": 11.396, "beta": 110.08}, "sites": [["Ni", "4e", 0.249, 0.1683, 0.2397], ["O", "4e", 0.0301, 0.6176, 0.1939], ["O", "4e", 0.1688, 0.5233, 0.6395], ["O", "4e", 0.4834, 0.0354, 0.3712], ["O", "4e", 0.4878, 0.7274, 0.3331], ["H", "4e", 0.0056, 0.1576, 0.3907], ["H", "4e", -0.0064, 0.0613, 0.9011], ["H", "4e", 0.0382, 0.5111, 0.1811], ["H", "4e", 0.2821, 0.5715, 0.6065], ["H", "4e", 0.3254, 0.688, 0.288], ["H", "4e", 0.3759, 0.5668, 0.0598], ["H", "4e", 0.4721, 0.1947, 0.0799], ["H", "4e", 0.5037, 0.0696, 0.6447], ["Cl", "4e", 0.0285, 0.6929, 0.9287], ["Cl", "4e", 0.3528, 0.1339, 0.8863]], "relaxed_in": "r²SCAN+U+rVV10 (U = 2.4 eV on Ni)", "before_relaxation": {"source": "a calculated one from the Materials Project", "space_group": "P2_1/c", "cell": {"a": 6.1, "b": 9.451, "c": 11.507, "beta": 110.94}, "sites": [["Ni", "4e", 0.2413, 0.1718, 0.2372], ["O", "4e", 0.0329, 0.6121, 0.1963], ["O", "4e", 0.1496, 0.512, 0.6302], ["O", "4e", 0.4793, 0.0383, 0.3664], ["O", "4e", 0.4961, 0.7309, 0.3354], ["H", "4e", 0.0095, 0.1506, 0.3892], ["H", "4e", 0.022, 0.0211, 0.9141], ["H", "4e", 0.0353, 0.5082, 0.1828], ["H", "4e", 0.1859, 0.5926, 0.6862], ["H", "4e", 0.3465, 0.6794, 0.2956], ["H", "4e", 0.3861, 0.578, 0.0667], ["H", "4e", 0.4529, 0.2062, 0.0741], ["H", "4e", 0.4846, 0.0603, 0.6484], ["Cl", "4e", 0.0287, 0.6861, 0.9262], ["Cl", "4e", 0.3372, 0.1452, 0.8874]]}}, "notes_on_the_results": {"notes": ["DFT reaches this structure both by itself and after a learned potential has taken the relaxation's first steps. No distortion of lower symmetry was looked for, except any that an order of spins or orbitals brings, so the crystal may be unstable against one.", "The strongest bonds, judged by their lengths, form separate NiO₄H₈Cl₂ groups, and the shortest contact between those is O–H at 1.82 Å. Between atoms other than H it is O–O at 2.80 Å.", "The relaxed crystal is itself among the listed phases, one from the Materials Project, and the Materials Project or the COD lists a sample in its space group.", "Occupations of the d shells' natural orbitals, out of 1 for each spin, with U = 2.4 eV on Ni: Ni, majority 1.00 × 5 and minority 1.00 × 3, 0.14, 0.13.", "The band gap is direct, at the zone-boundary point k = (0.5, 0, −0.5). The conduction bands are as low at the zone-boundary point k = (0, 0.5, 0.5), to within 0.01 eV. Here k is in the reciprocal axes of the conventional cell."]}, "run_times": {"relaxation_and_ground_state": ["The learned potential PET-OMat, first guess at the structure, which DFT may not use (60 atoms): 21 s on 4 vCPUs (Intel Xeon).", "r²SCAN+U+rVV10 single point, 18 runs: from 8 s (60 atoms, 16 k-points, spin-polarised, light settings) to 37 s (120 atoms, 12 k-points, spin-polarised, light settings) on 16 vCPUs, summing to 5.3 min.", "r²SCAN+U+rVV10 relaxation, 5 runs (60 atoms, spin-polarised): from 28 s (16 k-points, 8 steps) to 1.7 min (72 k-points, 2 steps) on 16 vCPUs, summing to 4.8 min.", "r²SCAN+U+rVV10 single point with band energies, 2 runs (60 atoms, 72 k-points, spin-polarised): 97 s (bands at 38 k-points) and 2.1 min (bands at 57 k-points) on 16 vCPUs (AMD EPYC).", "Together these used 3.7 vCPU-hours."]}}